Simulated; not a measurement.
{"formula": "SrS2", "space_group": "I4/mcm", "property": "surface energy and band edges", "of": {"face": "(1 0 0)", "termination": "half a plane of Sr, with S at 0.75 Å beneath it as cut"}, "method": {"name": "r²SCAN on a slab, with HSE06 for the band edges that are marked so", "program": "our DFT code", "known_error": "In our tests on ten faces, ionisation energies were on average 0.4 eV off in HSE06 and 0.8 in r²SCAN, and up to 1.1 and 1.7 too low (MgO), and seven faces' affinities 0.3 and 0.4 eV off on average, and up to 0.9 and 1.2; the surface energy is untested."}, "notes": ["The cut leaves half of one plane on each side, and a face that ends in a whole plane can have very different values.", "The cut breaks 17.0 Sr–S (3.10 Å) and 4.2 S–S (2.11 Å) bonds per nm², for the two new faces together.", "The slab is bare and stoichiometric. A learned potential (PET-OMat) chose its cut and starting positions, from which r²SCAN relaxed it, with its middle held. A reconstruction may have been missed.", "The remaining notes are on the crystal's structure and ground state.", "The measured crystal that matches it was made under high pressure, and may be only metastable at normal pressure.", "The gap in r²SCAN is typically 20 to 30% too narrow, by our tests."], "caution": "Some of these results are doubtful; see the notes after them.", "values": {"surface_energy_J_per_m2": 0.63, "ionisation_energy_eV": 3.75, "electron_affinity_eV": 2.08, "ionisation_energy_hse06_eV": 4.16, "electron_affinity_hse06_eV": 1.81, "gap_at_face_eV": 1.67, "tensile_surface_stress_averaged_over_directions_N_per_m": 0.8, "outer_atoms_move_out_from_slab_middle_A": {"Sr": -0.36}}, "structure": {"cell": {"a": 6.128, "c": 7.683}, "sites": [["Sr", "4a", 0, 0, 0.25], ["S", "8h", 0.1218, 0.6218, 0]], "relaxed_in": "r²SCAN", "starting_structure": "a measured one from the Crystallography Open Database", "slab": {"atoms": 42, "thickness_A": 21.4, "surface_cell": {"a": 6.13, "b": 7.68, "gamma": 90.0}}}, "ground_state": {"method": "r²SCAN", "program": "our DFT code", "energy_above_hull_meV_per_atom": 22, "magnetic_order": "none"}, "notes_on_the_results": {"notes": ["Relaxing forms new S–S bonds of 2.13 Å in place of severed ones.", "It moves S atoms by up to 1.1 Å, so the values are of a face that has rearranged, and may no longer end as it was cut.", "Another cut of this face gives 0.66 J/m².", "The remaining notes are on the crystal's structure and ground state.", "Only estimates put some other structures of this formula higher, so one may still be lower. They rest partly on a stored DFT result in ABINIT's r²SCAN, shifted by a fit to the scale of our DFT code's r²SCAN, and partly on a structure that a learned potential relaxed, and DFT didn't."]}, "run_times": {"this_property": ["The learned potential PET-OMat, first guess at the structure, which DFT may not use (6 atoms): 8 s on 4 vCPUs (Intel Xeon).", "The learned potential PET-OMat, screening and relaxations of candidate slabs, 3 runs (at most 128 atoms): from 29 s (1 face) to 5.2 min (13 faces) on 16 vCPUs, summing to 6.2 min.", "Our DFT code, r²SCAN relaxation in a fixed cell, 10 runs (cell with vacuum): from 11 s (30 atoms, 9 k-points, 4 steps) to 48 s (60 atoms, 6 k-points, 4 steps) on 16 vCPUs (AMD EPYC), summing to 3.8 min.", "Our DFT code, r²SCAN single point, 10 runs (cell with vacuum): from 10 s (30 atoms, 12 k-points) to 39 s (60 atoms, 12 k-points) on 16 vCPUs (AMD EPYC), summing to 3.2 min.", "Our DFT code, r²SCAN single point, 8 runs: from 5 s (6 atoms, 96 k-points) to 33 s (36 atoms, 4 k-points, cell with vacuum) on 4 vCPUs (AMD EPYC), summing to 2.4 min.", "Our DFT code, r²SCAN single point with band energies, 5 runs (12 k-points, cell with vacuum): from 40 s (42 atoms, bands at 20 k-points) to 1.8 min (60 atoms, bands at 14 k-points) on 16 vCPUs (AMD EPYC), summing to 4.8 min.", "Our DFT code, r²SCAN single point with band energies (6 atoms, 75 k-points, bands at 1 k-point): 6 s on 4 vCPUs (AMD EPYC).", "Our DFT code, HSE06 single point with band energies (6 atoms, 75 k-points, bands at 4 k-points): 12 s on 16 vCPUs (AMD EPYC).", "Our DFT code, HSE06 single point, 5 runs (cell with vacuum): from 2.3 min (30 atoms, 4 k-points) to 13 min (30 atoms, 6 k-points) on 16 vCPUs (AMD EPYC), summing to 33 min.", "Together these used 14 vCPU-hours.", "These runs were for 5 cuts of its faces together."]}}